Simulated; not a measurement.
{"material": "P6₃/m Si₃N₄(10-10) on Fm-3m TiN(100)", "what": "A dielectric film's permittivity, and the inverse capacitance of its ideal interface, calculated in r²SCAN+rVV10", "check_against_measurements": "The interface capacitance from this method failed its check against measurements, so it is only an ideal, abrupt interface's and shouldn't be taken for a real device's. On six measured capacitors it did worse than guessing, being about 60 m²/F too low for two of amorphous Al₂O₃, for which sapphire stood in, and from 7 too low to 9 too high for the others. The permittivities were far better than guessing, but also missed the bars that were set beforehand: the static one through a few crystals with soft modes, and the electronic one narrowly.", "cell": {"method": "Both lattices are from r²SCAN+rVV10 in VASP, and the electrode is strained to fit the film. This is the pair's smallest fit, whose faces needn't be those that would grow. The learned potential PET-MAD, with D3's dispersion, relaxed 32 placings and chose the endings and how the two lie. r²SCAN+rVV10 in our DFT code then relaxed the stack to 0.01 eV/Å, within any symmetry that it nearly had, and with the electrode's last 3 Å held where that potential left it. The DFT runs have no spin. It wasn't searched for unstable modes, and nothing tests whether the two would react.", "film": {"bulk_lattice_lengths_A": [7.597, 7.597, 2.903], "atoms": 112, "thickness_between_outer_atoms_A": 24.7, "plane_at_the_interface_before_relaxing": "4 N and 2 Si"}, "electrode": {"bulk_lattice_lengths_A": [4.233, 4.233, 4.233], "atoms": 50, "thickness_between_outer_atoms_A": 8.9, "plane_at_the_interface_before_relaxing": "5 Ti and 5 N", "strain_in_the_plane": "+1.5% and −3.0%"}, "shortest_distance_across": "1.76 Å, from the electrode's N to the film's Si"}, "with_frozen_ions": {"method": "r²SCAN+rVV10, with electrons and then holes drawn in by a charged sheet over the film. The ions are frozen.", "program": "our DFT code", "no_value": "The gate changed the filling of the film's own levels by more than our limit, which is 2% of the added carriers, with both electrons and holes. That says nothing of a real stack's leakage, since this functional's gaps are too narrow and the levels may belong to the film's cut faces."}, "bulk_crystal": {"method": "The dielectric response of the film's bulk crystal in r²SCAN+rVV10, along the film's normal, at 0 K and in a fixed cell", "program": "our DFT code", "known_error": "Against measurements, the electronic value was 5% too high on average (41 crystals). The static one was a median of 5% off (43), but up to 60% too high where a mode is soft, and over three times too high in rutile.", "pressure_at_this_lattice_GPa": 0.1, "static_permittivity": 7.77, "electronic_permittivity": 4.01}, "structure": {"about": "As relaxed above. The first 112 atoms are the film's.", "cell_in_the_plane_A": [[2.903, 0.0], [0.0, 15.194]], "symbols": "Si N N N Si Si N N Si Si N N N Si Si N N N Si Si N N Si Si N N N Si Si N N N Si Si N N Si Si N N N Si Si N N N Si Si N N Si Si N N N Si Si N N N Si Si N N Si Si N N N Si Si N N N Si Si N N Si Si N N N Si Si N N N Si Si N N Si Si N N N Si Si N N N Si Si N N Si Si N N N Si Ti N Ti N Ti N Ti N Ti N Ti N Ti N Ti N Ti N Ti N Ti N Ti N Ti N Ti N Ti N Ti N Ti N Ti N Ti N Ti N Ti N Ti N Ti N Ti N Ti N", "positions_A": "0.73 3.12 40.65; 2.18 7.17 41.02; 2.18 2.43 41.14; 0.73 4.76 40.43; 2.18 5.76 40.22; 2.18 0.93 40.15; 0.73 1.46 39.18; 2.18 6.12 38.50; 0.73 6.19 37.60; 0.73 1.59 37.39; 2.18 2.45 36.95; 0.73 4.80 36.57; 0.73 0.03 36.65; 2.18 3.99 36.13; 0.73 7.40 34.93; 2.18 3.78 34.42; 2.18 6.58 34.44; 0.73 1.37 34.21; 2.18 2.20 33.74; 2.18 5.18 33.41; 0.73 5.22 32.46; 2.18 2.39 32.03; 0.73 2.42 31.08; 0.73 5.39 30.74; 2.18 6.23 30.28; 0.73 1.02 30.07; 0.73 3.81 30.05; 2.18 0.22 29.56; 0.73 3.59 28.34; 2.18 7.57 27.84; 2.18 2.78 27.86; 0.73 5.16 27.61; 2.18 5.99 27.14; 2.18 1.40 26.81; 0.73 1.47 25.86; 2.18 6.14 25.41; 0.73 6.19 24.45; 0.73 1.65 24.14; 2.18 2.47 23.64; 0.73 4.83 23.37; 0.73 0.06 23.48; 2.18 4.02 22.87; 0.73 7.39 21.70; 2.18 3.80 21.14; 2.18 6.58 21.20; 0.73 1.37 20.92; 2.18 2.21 20.44; 2.18 5.21 20.14; 0.73 5.28 19.18; 2.18 2.40 18.69; 0.73 2.54 17.71; 0.73 5.48 17.46; 2.18 6.45 17.05; 0.73 1.05 16.67; 0.73 3.93 16.72; 2.18 0.07 16.54; 0.73 10.71 40.66; 2.18 14.77 41.02; 2.18 10.03 41.14; 0.73 12.36 40.43; 2.18 13.36 40.21; 2.18 8.52 40.15; 0.73 9.06 39.18; 2.18 13.70 38.49; 0.73 13.77 37.59; 0.73 9.20 37.39; 2.18 10.05 36.95; 0.73 12.40 36.55; 0.73 7.63 36.65; 2.18 11.58 36.12; 0.73 14.99 34.93; 2.18 11.37 34.41; 2.18 14.18 34.43; 0.73 8.97 34.20; 2.18 9.79 33.73; 2.18 12.78 33.39; 0.73 12.81 32.44; 2.18 9.97 32.01; 0.73 10.01 31.06; 0.73 12.99 30.71; 2.18 13.82 30.26; 0.73 8.61 30.04; 0.73 11.40 30.03; 2.18 7.79 29.55; 0.73 11.19 28.31; 2.18 15.21 27.85; 2.18 10.37 27.81; 0.73 12.77 27.61; 2.18 13.62 27.17; 2.18 8.95 26.82; 0.73 8.95 25.87; 2.18 13.86 25.46; 0.73 13.87 24.52; 0.73 9.15 24.16; 2.18 9.99 23.76; 0.73 12.41 23.58; 0.73 7.58 23.43; 2.18 11.58 23.10; 0.73 15.04 21.77; 2.18 11.35 21.41; 2.18 14.20 21.36; 0.73 8.97 20.97; 2.18 9.84 20.57; 2.18 12.75 20.45; 0.73 12.74 19.56; 2.18 10.19 18.85; 0.73 10.42 17.89; 0.73 13.18 17.93; 2.18 14.11 17.74; 0.73 8.98 16.81; 0.73 11.83 16.93; 2.18 8.09 16.46; 0.73 12.77 6.19; 2.18 11.25 6.00; 2.18 11.25 8.19; 0.73 12.77 8.18; 0.73 12.78 10.32; 2.18 11.27 10.34; 2.18 11.28 12.49; 0.73 12.79 12.56; 0.73 12.51 14.84; 2.18 11.14 14.60; 0.73 9.73 6.19; 2.18 8.21 6.00; 2.18 8.21 8.19; 0.73 9.73 8.18; 0.73 9.74 10.33; 2.18 8.23 10.32; 2.18 8.18 12.43; 0.73 9.73 12.43; 0.73 9.73 14.46; 2.18 8.08 14.70; 0.73 6.69 6.19; 2.18 5.17 6.00; 2.18 5.17 8.19; 0.73 6.69 8.18; 0.73 6.70 10.29; 2.18 5.16 10.26; 2.18 5.15 12.34; 0.73 6.67 12.34; 0.73 6.54 14.31; 2.18 5.15 14.43; 0.73 3.65 6.19; 2.18 2.13 6.00; 2.18 2.13 8.19; 0.73 3.65 8.18; 0.73 3.64 10.24; 2.18 2.12 10.28; 2.18 2.15 12.38; 0.73 3.65 12.37; 0.73 3.71 14.65; 2.18 2.25 14.47; 0.73 0.61 6.19; 2.18 14.29 6.00; 2.18 14.29 8.19; 0.73 0.61 8.18; 0.73 0.59 10.34; 2.18 14.27 10.37; 2.18 14.30 12.59; 0.73 0.63 12.39; 0.73 0.84 14.41; 2.18 14.48 14.95"}, "run_times": ["structure search with the learned potential PET-MAD and D3 (162 atoms): 368 s on 16 vCPUs (Intel Xeon).", "r²SCAN+rVV10 relaxation of the stack in our DFT code (162 atoms): 711 s on 16 vCPUs (AMD EPYC).", "r²SCAN+rVV10 gating of the stack with frozen ions in our DFT code, 2 runs (162 atoms): 658 to 817 s each on 16 vCPUs (AMD EPYC, Intel Xeon).", "r²SCAN+rVV10 dielectric response of the bulk crystal in our DFT code (14 atoms): 41 s on 16 vCPUs (AMD EPYC)."]}